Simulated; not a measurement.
{"formula": "PtO2N2", "space_group": "R-3m", "property": "point defect", "of": {"defect": "Cl on O's site"}, "method": {"name": "HSE06 supercell at one k-point, with the atoms held where r²SCAN+rVV10 left them after a search in PBEsol, and corrected for its size", "program": "VASP 6.6.1, with our DFT code for the band gap and the permittivities, and pydefect 0.10.1 for the correction"}, "notes": ["Charges from +1 to −3 were calculated, in a supercell of 65 atoms whose images lie 10.2 Å apart. There, at one mean-value k-point, away from Γ, VASP relaxed 15 defect structures with PBEsol, and then, with r²SCAN+rVV10, the best at each charge that the defect held. A relaxation stops, often at its first step in the second functional, once it is predicted to gain under 4 meV more in the first or 8 meV in the second, and that gain is counted. One that runs out of steps may have up to 50 meV left. The size correction (after Kumagai and Oba) uses a static permittivity of 2.6 to 7.6 by axis.", "Each charge's spin was chosen at a k-point that splits degenerate levels, and in PBEsol unless another came close there, so a higher one may be the true one. Only the nearest neighbours are listed, so longer bonds may be left out.", "In such a compound of Pt, HSE06's gap may be too wide as well as too narrow, and the levels' depths err with it.", "The remaining notes are on the crystal's structure and ground state.", "In our tests on compounds of Rh, Ir, Pd, Pt or Au with oxygen or a halogen, the gap in r²SCAN+rVV10 was typically 30 to 50% narrower than HSE06's, which may itself be too wide."], "caution": "Some of these results are doubtful; see the notes after them.", "structure": {"cell": {"a": 3.134, "c": 23.612}, "sites": [["Pt", "3a", 0, 0, 0], ["O", "6c", 0, 0, 0.2942], ["N", "6c", 0, 0, 0.4768]], "relaxed_in": "r²SCAN+rVV10", "starting_structure": "a calculated one from the Alexandria database"}, "values": {"host_band_gap_eV": 3.35, "stable_charges": null, "transition_levels": [{"charges": "+1/0", "above_valence_band_eV": 1.63, "below_conduction_band_eV": 1.72}, {"charges": "0/-1", "above_valence_band_eV": null, "below_conduction_band_eV": null}]}, "ground_state": {"method": "r²SCAN+rVV10", "program": "our DFT code", "energy_above_hull_meV_per_atom": 73, "magnetic_order": "none"}, "notes_on_the_results": {"notes": ["VASP then ran HSE06 on three of the defect's structures and on the perfect cell, with the atoms held. Those are the states that were stable in r²SCAN or might become so, and the hybrid hasn't tested any other charge. The valence-band top is the perfect cell's highest level, moved by r²SCAN's step from its k-point to the true top, and the gap of 3.3 eV is HSE06's by our DFT code. These values leave out spin–orbit coupling, which widens the ground state's gap by 0.02 eV.", "The study in r²SCAN has these doubts. At a charge of −1, but for the move of the conduction-band bottom to HSE06's, electrons are bound hardly more deeply than in the perfect crystal, if at all, and may lie on the host. So that charge isn't counted. Whether a charge more negative than 0 is stable isn't known, since that turns on an energy that this method can't give. The hybrid ran only on its structures, so a level beside a charge of −1 isn't settled here either.", "As the Fermi level rises through the gap, the defect's charge seems to go from +1 to 0, then −1. (+1/0) lies 1.63 eV above the valence-band top and 1.72 eV below the conduction-band bottom. (0/−1) isn't settled, and came out 2.52 eV above the valence-band top and 0.83 eV below the conduction-band bottom.", "Counting from the valence-band top, the study from r²SCAN+rVV10's energies, in the same gap, has (+1/0) at 1.63 eV; (0/−1) at 2.59 eV. Not all of that study's levels are settled.", "At a charge of +1, it has 3 Pt at 2.36 Å, where O had 3 Pt at 2.03 Å, and lies 0.5 Å off the site. At a charge of 0, with one unpaired electron and 86% of the atoms' spin on one Pt and one O, it has 3 Pt at 2.34 to 2.67 Å, where O had 3 Pt at 2.03 Å, and lies 0.8 Å off the site. At a charge of −1, with two unpaired electrons and 62% of the atoms' spin on two Pt, it has 3 Pt at 2.31 to 2.69 Å, where O had 3 Pt at 2.03 Å, and lies 0.9 Å off the site."], "on_the_method": {"known_error": "Twenty donors' levels were 0.13 eV from measured ones on average, but the eight deeper than 0.1 eV were 0.3 off and the worst 1.2."}}, "run_times": {"this_property": ["Our DFT code, r²SCAN single point, 2 runs (5 atoms): 5 s (169 k-points) and 7 s (722 k-points) on 4 vCPUs (AMD EPYC).", "Our DFT code, r²SCAN single point with band energies, 4 runs (5 atoms): from 5 s (169 k-points, bands at 15 k-points) to 6 s (169 k-points, bands at 42 k-points) on 4 vCPUs (AMD EPYC), summing to 22 s.", "Our DFT code, HSE06 single point with band energies (5 atoms, 169 k-points, bands at 4 k-points): 29 s on 16 vCPUs (AMD EPYC).", "Our DFT code, r²SCAN DFPT Γ-point phonons, permittivity and Born charges with their ground state (5 atoms, 338 k-points, further k-points of its own for the field's response): 12 s on 16 vCPUs (AMD EPYC).", "pydefect, finite-size charge corrections, 25 runs: 2 to 4 s each on 4 vCPUs (AMD EPYC), summing to 67 s.", "Its runs, timed or not, include those on the perfect crystal, and the semilocal search for the defect's structures."]}}